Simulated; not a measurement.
{"formula": "FrSr(BH4)3", "space_group": "P2_12_12", "property": "refractive index and optical absorption", "method": {"name": "r²SCAN by independent particles, moved to HSE06's gap, without excitons, local fields, phonons or spin–orbit coupling", "program": "dft", "known_error": "In our tests on 54 crystals with direct gaps over 1.2 eV, it missed the refractive index measured below the gap by 3% on average, while Abbe numbers were about a quarter too high, and absorption near the edge was often only half the measured."}, "notes": ["The onsets share the error of HSE06's gap. In our tests on 19 crystals other than halides to which it gave over 6 eV, HSE06 missed the measured gap, mostly an edge of absorption, by 0.65 eV on average, and was usually too narrow.", "The remaining notes are on the crystal's structure and ground state.", "Nearly all the compounds of Fr from which the hull is built are copies of like elements' compounds, so a missing competing phase is likelier than usual.", "The gap in r²SCAN is typically 20 to 30% too narrow, by our tests."], "values": {"refractive_index_at_long_wavelengths": 1.62, "electronic_permittivity": 2.63, "refractive_index_at_589_nm": 1.64, "birefringence_at_long_wavelengths": 0.006, "birefringence_at_589_nm": 0.007, "abbe_number": 48, "onset_of_direct_absorption_at_1_per_μm_eV": 7.25, "onset_above_band_gap_eV": 0.22, "onset_of_direct_absorption_at_10_per_μm_eV": 7.55, "direct_absorption_at_589_nm_per_μm": 0, "efficiency_of_an_ideal_solar_cell_0.5_μm_thick_by_direct_absorption_percent": 0.0}, "structure": {"cell": {"a": 7.933, "b": 8.234, "c": 6.109}, "sites": [["Fr", "2a", 0, 0, 0.0436], ["Sr", "2b", 0, 0.5, 0.4822], ["B", "2b", 0, 0.5, 0.9827], ["B", "4c", 0.1887, 0.8134, 0.5611], ["H", "4c", 0.0754, 0.5993, 0.0953], ["H", "4c", 0.1029, 0.4275, 0.8701], ["H", "4c", 0.0578, 0.7733, 0.6491], ["H", "4c", 0.1934, 0.2804, 0.3173], ["H", "4c", 0.2084, 0.7439, 0.3862], ["H", "4c", 0.181, 0.9597, 0.5297]], "relaxed_in": "r²SCAN", "starting_structure": "a guess, made by putting other elements into another crystal's structure, with its cell estimated from like compounds, by learned potentials and a fit to DFT's volumes"}, "ground_state": {"method": "r²SCAN", "program": "dft", "energy_above_hull_meV_per_atom": 0, "magnetic_order": "none"}, "notes_on_the_results": {"notes": ["Every transition is moved up by 0.80 eV, which makes the least direct gap 7.03 eV, as in HSE06. That is also its band gap.", "The transition across r²SCAN's least direct gap, at Γ, is weak: its Kane energy 2|p|²/m is 0.53 eV, as a mean over polarisations (1.6 along a, 0.00 along b and 0.00 along c). That is summed over the 2 transitions within about 0.03 eV of the lowest. The first transition at that point whose mean Kane energy is 1 eV or more lies 0.53 eV higher.", "Some polarisation reaches 1 per μm at 7.08 eV, and at 7.45 eV all of them do, a spread of 0.37 eV. By axis, it is first reached at 7.08 eV along a, 7.26 eV along b and 7.45 eV along c.", "Up to 14 eV, the mean ε₂, smoothed by 0.1 eV, has peaks of 3.9 at 9.2 eV and 4.0 at 10.3 eV."]}, "run_times": {"this_property": ["HSE06 single point with band energies (34 atoms, 3×3×3 k-mesh, bands at 8 k-points): 32 s on 16 vCPUs (Intel Xeon).", "r²SCAN single point with independent-particle optics, 2 runs (34 atoms, 48 k-points): 57 s (1 k-point for the optics, 74 empty bands) and 16 min (107 empty bands, k·p interpolation between the k-points) on 4 vCPUs (Intel Xeon).", "Together these used 77 vCPU-minutes."]}}